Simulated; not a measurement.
{"formula": "YAgSe2", "space_group": "P-42_1m", "property": "band gap under pressure", "method": {"name": "r²SCAN, from cells of slightly less and more volume with the shape and atoms relaxed, at 0 K", "program": "dft", "known_error": "In our tests of r²SCAN on nine mostly stiff crystals without moments, the gap's dE/d ln V was on average 1.0 eV from the measured one and its dE/dP 7 meV per GPa, though a soft crystal's error per GPa can be many times that."}, "notes": ["The remaining notes are on the crystal's structure and ground state.", "r²SCAN puts Cu's and Ag's filled d levels too high, so such a compound's gap is typically 0.6 to 1.1 eV too narrow, and can close."], "caution": "Some of these results are doubtful; see the notes after them.", "values": {"gap_slope_with_pressure_meV_per_GPa": -11.7, "gap_slope_with_log_volume_eV": 0.68, "least_direct_gap_slope_with_log_volume_eV": 0.68, "hydrostatic_bulk_modulus_GPa": 58.6}, "structure": {"cell": {"a": 6.781, "c": 4.281}, "sites": [["Ag", "2a", 0, 0, 0], ["Y", "2c", 0, 0.5, 0.2171], ["Se", "4e", 0.2015, 0.7015, 0.7245]], "relaxed_in": "r²SCAN", "starting_structure": "a calculated one from the Alexandria database"}, "ground_state": {"method": "r²SCAN", "program": "dft", "energy_above_hull_meV_per_atom": 0, "band_gap_eV": 1.36, "magnetic_order": "none"}, "notes_on_the_results": {"notes": ["With 2% less and more volume (steps of 0.02 in ln V), and the shape and atoms relaxed, the pressure changes by +1.21 and −1.13 GPa, which is a bulk modulus of 58.6 GPa. Each 1% of volume changes a by 0.30% and c by 0.40%.", "The r²SCAN gap changes by −16 meV when squeezed and by +11 meV when stretched, so dE/d ln V is 0.68 eV and dE/dP is −11.7 meV per GPa.", "The gap stays direct, so the least direct gap has nearly the same slope.", "A slope of under 1 eV in the volume is within the method's error, so even its sign is unsure."]}, "run_times": {"this_property": ["r²SCAN relaxation in a fixed cell, 5 runs (8 atoms, 192 k-points): from 15 s (1 step) to 29 s (4 steps) on 4 vCPUs (AMD EPYC), summing to 1.8 min.", "r²SCAN single point with band energies, 3 runs (8 atoms, 48 k-points, bands at 36 k-points): 11 to 13 s each on 4 vCPUs (AMD EPYC), summing to 36 s.", "Together these used 9.4 vCPU-minutes."]}}